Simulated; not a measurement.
{"formula": "C5H5N3O", "space_group": "P2_1/c", "property": "effective masses", "method": {"name": "r²SCAN+rVV10 without spin–orbit coupling or phonons, as the bare bands' conductivity masses, averaged over each edge's carriers at 300 K", "program": "The DFT code and BoltzTraP2 26.3.1"}, "notes": ["A carrier's mass is the harmonic mean over directions.", "The distance to the next band is the least at one k-point, among the states within 0.1 eV of the edge.", "Values are capped at 50 mₑ. A heavier mass is only rough, and the interpolation's noise can make it far too light.", "Coordinates of k are in the reciprocal axes of the conventional cell.", "The remaining notes are on the crystal's structure and ground state.", "In a crystal of molecules, the gap in r²SCAN+rVV10 was typically 35 to 45% narrower than by G₀W₀ in our tests."], "caution": "Some of these results are doubtful; see the notes after them.", "structure": {"cell": {"a": 7.522, "b": 7.194, "c": 9.584, "beta": 101.62}, "sites": [["C", "4e", 0.0656, 0.1298, 0.343], ["C", "4e", 0.1161, 0.269, 0.4434], ["C", "4e", 0.2432, 0.2226, 0.5641], ["C", "4e", 0.2646, 0.5671, 0.977], ["C", "4e", 0.3534, 0.7434, 0.4921], ["H", "4e", 0.0396, 0.6555, 0.2507], ["H", "4e", 0.0573, 0.0937, 0.9268], ["H", "4e", 0.288, 0.1772, 0.1486], ["H", "4e", 0.4031, 0.7612, 0.7104], ["H", "4e", 0.4987, 0.5691, 0.6366], ["O", "4e", 0.3575, 0.6487, 0.3844], ["N", "4e", 0.142, 0.5384, 0.8577], ["N", "4e", 0.3172, 0.0536, 0.5826], ["N", "4e", 0.426, 0.6898, 0.6237]], "relaxed_in": "r²SCAN+rVV10", "starting_structure": "a measured one from the Crystallography Open Database"}, "values": {"electron_mass_mₑ": 1.5, "electron_masses_by_direction_mₑ": {"along b": 1.0, "at 3° from a": 1.5, "at 3° from the normal to the ab plane": 2.3}, "electron_density_of_states_mass_mₑ": 1.5, "effective_density_of_conduction_states_at_300_K_per_cm3": 4.4e+19, "conduction_bottom_at": "zone-boundary point k = (0.5, 0, 0)", "distance_to_the_next_conduction_band_eV": 0.17, "hole_mass_mₑ": 11, "hole_masses_by_direction_mₑ": {"along b": 5.2, "at 6° from [101]": 13, "at 8° from [10−1]": "over 50"}, "hole_density_of_states_mass_mₑ": 13, "effective_density_of_valence_states_at_300_K_per_cm3": 1.2e+21, "valence_top_at": "Γ", "distance_to_the_next_valence_band_eV": 0.0}, "ground_state": {"method": "r²SCAN+rVV10", "program": "dft", "energy_above_hull_meV_per_atom": 195, "magnetic_order": "none"}, "notes_on_the_results": {"notes": ["Holes, whose edge lies at Γ: 5.19 mₑ along b, 13.3 at 6° from [101] and 150 at 8° from [10−1], with a harmonic mean of 10.9. Their density-of-states mass, with all bands and valleys, is 13.2 mₑ. At the edge's own wavevector, the next band lies 0.03 eV lower. Among the states within 0.1 eV of the edge, that vertical distance falls to zero.", "HSE06 puts the valence top at zone-boundary point k = (0.5, 0, −0.5), so the holes' masses may differ from these.", "The remaining notes are on the crystal's structure and ground state.", "Its volume ends 8% smaller than in the measured structure from which it began. The calculation leaves out thermal and zero-point expansion."], "on_the_method": {"known_error": "We have no test on crystals of molecules or on bands as narrow as its holes', whose masses depend strongly on the functional, and whose real carriers often hop as small polarons."}}, "run_times": {"this_property": ["r²SCAN+rVV10 single point with band energies, 6 runs (56 atoms, 24 k-points): from 9 s (bands at 1 k-point) to 84 s (bands at 320 k-points) on 16 vCPUs (Intel Xeon), summing to 4.1 min.", "BoltzTraP2, band interpolation and Boltzmann transport (56 atoms, 11 bands, 502 irreducible k-points): 5 s on 4 vCPUs (AMD EPYC).", "Together these used 66 vCPU-minutes."]}}